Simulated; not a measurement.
{"formula": "NiNb2O6", "space_group": "Pbcn", "property": "relaxed structure and ground state", "method": {"name": "r²SCAN+rVV10", "program": "dft", "in_general": "The crystal is relaxed with density functional theory in a plane-wave PAW code, using r²SCAN+rVV10, with spin. That is r²SCAN, a meta-GGA functional, with the nonlocal rVV10 term for dispersion forces. DFT starts from a learned potential's guess (PET-MAD or PET-OMat) where that lies near the starting structure, and from the starting structure too where the guess goes far. A few collinear magnetic orders are tried wherever a moment survives, and the relaxation keeps the starting symmetry unless such an order lowers it. All this is at 0 K, for perfectly ordered crystals, without zero-point energy, spin–orbit coupling or a Hubbard U."}, "caution": "Some of these results are doubtful; see the notes after them.", "structure": {"cell": {"a": 13.994, "b": 5.663, "c": 5}, "sites": [["Ni", "4c", 0, 0.1532, 0.25], ["Nb", "8d", 0.1583, 0.3164, 0.7423], ["O", "8d", 0.0781, 0.1138, 0.9128], ["O", "8d", 0.0931, 0.3922, 0.4173], ["O", "8d", 0.2441, 0.3785, 0.0717]], "relaxed_in": "r²SCAN+rVV10", "starting_structure": "a measured one from the Crystallography Open Database", "before_relaxation": {"space_group": "Pbcn", "cell": {"a": 14.032, "b": 5.687, "c": 5.033}, "sites": [["Ni", "4c", 0, 0.1554, 0.25], ["Nb", "8d", 0.1591, 0.319, 0.745], ["O", "8d", 0.079, 0.117, 0.912], ["O", "8d", 0.094, 0.391, 0.425], ["O", "8d", 0.243, 0.378, 0.078]]}}, "values": {"volume_Å3_per_atom": 11.01, "density_g_per_cm3": 5.71, "formation_energy_eV_per_atom": -2.597, "cohesive_energy_eV_per_atom": 6.55, "band_gap_eV": 2.37, "least_direct_gap_eV": 2.41, "magnetic_order": "ferromagnetic", "net_spin_moment_μB_per_formula_unit": 2.0, "largest_atomic_spin_moment_μB": 1.63}, "measured": ["Measured at an unlisted temperature: a = 14.032 Å, b = 5.687 Å and c = 5.033 Å (Wichmann and Müller-Buschbaum, Zeitschrift für anorganische und allgemeine Chemie, 1983; COD 2002316). The relaxed volume is 1.3% smaller. In the measured cell, the relaxed fractional coordinates put every atom within 0.05 Å of its measured place."], "notes_on_the_results": {"notes": ["Relaxed NiNb₂O₆: space group Pbcn, 36 atoms in the primitive cell, 11.01 Å³ per atom, 5.71 g/cm³", "Neighbours: Ni has 6 O (2 at 2.02, 2 at 2.04 and 2 at 2.06 Å) [NiO₆ octahedron, angles 83 to 98°]. Nb has 6 O at 1.82 to 2.27 Å [NbO₆ octahedron, uneven bonds, angles 76 to 106°]. O1 has 1 Nb at 1.82 Å and 2 Ni at 2.02 and 2.04 Å. O2 has 2 Nb at 1.91 and 2.08 Å and 1 Ni at 2.06 Å. O3 has 3 Nb (1 at 1.95, 1 at 2.07 and 1 at 2.27 Å). The shortest Ni–Ni distance is 3.04 Å, Nb–Nb 3.25 Å and Ni–Nb 3.44 Å.", "Formation energy: −2.597 eV per atom, from ferromagnetic fcc Ni (space group Fm-3m), bcc Nb (space group Im-3m) and O₂ molecules.", "Magnetism: undecided, since the lowest states are too close to rank with confidence. One has opposed spins and no net moment, and the results here are for another, which is ferromagnetic, with a net moment of 2.00 μB per formula unit (μ₀M = 0.235 T). The moments within atomic spheres, whose radii are about 0.4 of each atom's shortest bond and so grow with it, are Ni 1.63, O1 0.07 μB.", "No state is clearly lower than this one, of those found from 13 collinear starts. On the structure relaxed from parallel spins, rougher runs with fewer k-points give the states these energies in meV per Ni, by the share of Ni–Ni pairs that are opposed: none at 3.04 Å, all at 4.66 Å and half at 7.51 Å, −0.3; none at 3.04 Å, none at 4.66 Å and half at 7.51 Å, 0.0; none at 3.04 Å, none at 4.66 Å and all at 7.51 Å, 0.0; parallel, 0; all at 3.04 Å, all at 4.66 Å and none at 7.51 Å, +3.9. With the full k-points, and relaxed only where that promised a gain, the best other state lies 0.3 meV per Ni lower. That is within these runs' error, and here parallel spins are shown. The gap depends on the order: in r²SCAN+rVV10 and on the same k-points, the other state, with opposed spins and no net moment, has a gap that is 0.10 eV wider. The list leaves out further states, from +1.0 up.", "Band gap (r²SCAN+rVV10): 2.37 eV, from the top of the valence bands at a point near k = (0.08, 0.09, 0.29) in the majority spin to the bottom of the conduction bands at a point near k = (0, 0, 0.19) in the other. At their nearest, the two edges' k-points lie 0.17 Å⁻¹ apart. The least direct gap within one spin is 2.41 eV, at a point near k = (0, 0, 0.17). Here k is in the reciprocal axes of the conventional cell."]}, "run_times": {"this_calculation": ["The learned potential PET-OMat, first guess at the structure, which DFT may not use (36 atoms): 10 s on 4 vCPUs (AMD EPYC).", "r²SCAN+rVV10 single point, 20 runs (spin-polarised): from 13 s (36 atoms, 24 k-points, light settings) to 1.7 min (36 atoms, 96 k-points) on 16 vCPUs (Intel Xeon), summing to 13 min.", "r²SCAN+rVV10 single point, 2 runs (36 atoms, light settings): 14 s (18 k-points) and 23 s (16 k-points, spin-polarised) on 4 vCPUs (AMD EPYC).", "r²SCAN+rVV10 relaxation (36 atoms, 24 k-points, spin-polarised, 7 steps): 32 s on 16 vCPUs (Intel Xeon).", "r²SCAN+rVV10 single point with band energies, 3 runs (36 atoms, 96 k-points, spin-polarised): from 42 s (bands at 17 k-points) to 57 s (bands at 41 k-points) on 16 vCPUs (Intel Xeon), summing to 2.5 min.", "Together these used 4.3 vCPU-hours."]}}